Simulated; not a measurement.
{"formula": "SrAsS3", "space_group": "P2_1/c", "property": "refractive index and optical absorption", "method": {"name": "r²SCAN+rVV10 by independent particles, moved to HSE06's gap, without excitons, local fields, phonons or spin–orbit coupling", "program": "dft", "known_error": "In our tests on 54 crystals with direct gaps over 1.2 eV, it missed the refractive index measured below the gap by 3% on average, while Abbe numbers were about a quarter too high, and absorption near the edge was often only half the measured."}, "notes": ["The onsets share the error of HSE06's gap. In our tests on 150 semiconductors to which it gave 1 to 4 eV, HSE06 missed the measured gap by 0.3 eV on average, and was up to about 1 eV too narrow in ionic ones.", "Coordinates of k are in the reciprocal axes of the conventional cell.", "The remaining notes are on the crystal's structure and ground state.", "The gap in r²SCAN+rVV10 is typically 20 to 30% too narrow, by our tests."], "structure": {"cell": {"a": 6.844, "b": 7.701, "c": 11.459, "beta": 124.43}, "sites": [["Sr", "4e", 0.2102, 0.1172, 0.2512], ["As", "4e", 0.1433, 0.613, 0.0718], ["S", "4e", 0.0883, 0.1897, 0.9371], ["S", "4e", 0.2886, 0.6976, 0.9565], ["S", "4e", 0.3896, 0.0047, 0.7731]], "relaxed_in": "r²SCAN+rVV10", "starting_structure": "a calculated one from the Open Quantum Materials Database"}, "values": {"refractive_index_at_long_wavelengths": 2.34, "electronic_permittivity": 5.46, "refractive_index_at_589_nm": 2.47, "refractive_index_at_589_nm_by_polarisation": {"along b": 2.44, "at 18° from a": 2.46, "at 53° from c": 2.5}, "birefringence_at_long_wavelengths": 0.053, "birefringence_at_589_nm": 0.059, "abbe_number": 13, "onset_of_direct_absorption_at_1_per_μm_eV": 3.36, "onset_above_band_gap_eV": 0.17, "onset_of_direct_absorption_at_10_per_μm_eV": 3.5, "direct_absorption_at_589_nm_per_μm": 0, "efficiency_of_an_ideal_solar_cell_0.5_μm_thick_by_direct_absorption_percent": 1.9}, "ground_state": {"method": "r²SCAN+rVV10", "program": "dft", "energy_above_hull_meV_per_atom": 0, "magnetic_order": "none"}, "notes_on_the_results": {"notes": ["Every transition is moved up by 0.72 eV, which makes the least direct gap 3.34 eV, as in HSE06. The band gap in HSE06 is 3.19 eV, and without phonons nothing is absorbed between the two.", "The transition across r²SCAN+rVV10's least direct gap, at the zone-boundary point k = (0.5, 0, 0), is weak: its Kane energy 2|p|²/m is 0.05 eV, as a mean over polarisations. The first transition at that point whose mean Kane energy is 1 eV or more lies 1.21 eV higher.", "Some polarisation reaches 1 per μm at 3.34 eV, and at 3.48 eV all of them do, a spread of 0.14 eV. The first polarisation lies along b and the last at 16° from c, 90° apart.", "Up to 10 eV, the mean ε₂, smoothed, has peaks of 4.3 at 3.7 eV, 6.5 at 5.4 eV, 9.2 at 7.2 eV and 8.7 at 8.4 eV.", "Sunlight (AM1.5G) offers 1.1 mA/cm² above the band gap of 3.19 eV, of which a film 500 nm thick on a mirror, with no reflection at its front, absorbs 0.7 by direct transitions. With only the radiative loss of a perfect absorber with that gap, a film's efficiency would be 1.9%."]}, "run_times": {"this_property": ["HSE06 single point with band energies (20 atoms, 24 k-points, bands at 6 k-points): 32 s on 32 vCPUs (AMD EPYC).", "r²SCAN+rVV10 single point with independent-particle optics, 2 runs (20 atoms, 36 k-points): 15 s (1 k-point for the optics, 60 empty bands) and 2.9 min (111 empty bands) on 16 vCPUs (AMD EPYC).", "Together these used 67 vCPU-minutes."]}}